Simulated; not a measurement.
{"series": "On BaF₂(111), one Ba atom takes 1 of an anionic ligand in exchange for the surface's halide", "what_changes": "the ligand", "about": "These values are gathered from the members' own records, and the series may have further members that aren't given here. A pair of members is compared in the methods that have both. The methods disagree on it if two put it in opposite orders, each by more than any stated margin, and it's otherwise too close to tell if one is within that margin. Signs are counted likewise. A percentage is null where the mean size is within the margin. Agreement between methods doesn't show that they're right.", "quantities": [{"quantity": "the energy to take up the last ligand from its acid, in eV", "methods_and_checks": ["A model of a step in thermal atomic layer etching. Materials and reagents are varied systematically, so this pair needn't be a known or workable etch. Each value is the energy of its equation's right side less the left, so a large positive one is a very unfavourable step. What isn't in square brackets is a gas. Each gas is the one written molecule, though some would condense or form dimers, as those of Al and Ga do strongly. Plane-wave PAW DFT, with no zero-point terms. Learned potentials proposed the structures, r²SCAN+rVV10 converged them, and any other method is a single point on those. RPBE has no dispersion term, so can put a state that dispersion binds, as it does a large adsorbed molecule, far too high. This sort missed our check against the temperatures at which chlorosilanes and TiCl₄ begin to etch fluoride powders, which tests only an order. Over 17 cases, the energy of an atom's whole removal from one flat face in r²SCAN+rVV10 put 28 of 38 like pairs (74%) in the measured order, where the mark was 75% and chance gives 50%. Those cases rest on seven slabs, and no other ligand or sort of surface was tested. With two or more ligands on the atom, one search alone can miss a far lower form. "], "members": [{"member": "CH₃", "note": "[surface] + CH₄ → [Ba with 1 CH₃] + HF.", "r²SCAN+rVV10": 3.18, "HSE06-D3(BJ)": 3.03, "rev-vdW-DF2": 3.13, "RPBE": 3.21, "ωB97M-V": 3.1}, {"member": "Cl", "note": "[surface] + HCl → [Ba with 1 Cl] + HF.", "r²SCAN+rVV10": -0.29, "HSE06-D3(BJ)": -0.45, "rev-vdW-DF2": -0.22, "RPBE": -0.12, "ωB97M-V": -0.33}, {"member": "C₂H₅", "note": "[surface] + C₂H₆ → [Ba with 1 C₂H₅] + HF.", "r²SCAN+rVV10": 3.26, "HSE06-D3(BJ)": 3.1, "rev-vdW-DF2": 3.22, "RPBE": 3.48, "ωB97M-V": 3.19}, {"member": "H", "note": "[surface] + H₂ → [Ba with 1 H] + HF.", "r²SCAN+rVV10": 2.51, "HSE06-D3(BJ)": 2.29, "rev-vdW-DF2": 2.45, "RPBE": 2.31, "ωB97M-V": 2.38}, {"member": "HCOO", "note": "[surface] + HCOOH → [Ba with 1 HCOO] + HF.", "r²SCAN+rVV10": 0.19, "HSE06-D3(BJ)": 0.17, "rev-vdW-DF2": 0.26, "RPBE": 0.51, "ωB97M-V": 0.17}, {"member": "I", "note": "[surface] + HI → [Ba with 1 I] + HF.", "r²SCAN+rVV10": -0.38, "HSE06-D3(BJ)": -0.64, "rev-vdW-DF2": -0.24, "RPBE": -0.11, "ωB97M-V": -0.42}, {"member": "Me₂amd", "note": "[surface] + H(Me₂amd) → [Ba with 1 Me₂amd] + HF. Me₂amd is N,N'-dimethylacetamidinate.", "r²SCAN+rVV10": 1.31, "HSE06-D3(BJ)": 1.15, "rev-vdW-DF2": 1.36, "RPBE": 2.02, "ωB97M-V": 1.3}, {"member": "NMe₂", "note": "[surface] + HNMe₂ → [Ba with 1 NMe₂] + HF. With 1 NMe₂, a ligand is mainly bonded to a neighbouring Ba atom. NMe₂ is dimethylamide.", "r²SCAN+rVV10": 2.22, "HSE06-D3(BJ)": 2.09, "rev-vdW-DF2": 2.2, "RPBE": 2.6, "ωB97M-V": 2.22}, {"member": "OCH₃", "note": "[surface] + CH₃OH → [Ba with 1 OCH₃] + HF.", "r²SCAN+rVV10": 0.91, "HSE06-D3(BJ)": 0.81, "rev-vdW-DF2": 0.86, "RPBE": 1.02, "ωB97M-V": 0.9}, {"member": "acac", "note": "[surface] + Hacac → [Ba with 1 acac] + HF. acac is acetylacetonate.", "r²SCAN+rVV10": 0.26, "HSE06-D3(BJ)": 0.19, "rev-vdW-DF2": 0.39, "RPBE": 1.04, "ωB97M-V": 0.16}], "agreement": {"margin": 0.03, "all methods but RPBE": {"on_each_member's_sign": {"agree": 10, "disagree": 0}, "on_each_pair's_order": {"agree": 43, "disagree": 0, "too_close_to_tell": 2}}, "all methods": {"on_each_member's_sign": {"agree": 10, "disagree": 0}, "on_each_pair's_order": {"agree": 41, "disagree": 1, "too_close_to_tell": 3}}, "HSE06-D3(BJ) against r²SCAN+rVV10": {"on_each_member's_sign": {"agree": 10, "disagree": 0}, "on_each_pair's_order": {"agree": 44, "disagree": 0, "too_close_to_tell": 1}, "mean_difference": -0.143, "mean_absolute_difference_as_percent_of_the_mean_size": 9.9, "mean_absolute_difference_in_changes_between_members_as_percent_of_their_mean_size": 4.8}, "rev-vdW-DF2 against r²SCAN+rVV10": {"on_each_member's_sign": {"agree": 10, "disagree": 0}, "on_each_pair's_order": {"agree": 44, "disagree": 0, "too_close_to_tell": 1}, "mean_difference": 0.024, "mean_absolute_difference_as_percent_of_the_mean_size": 4.7, "mean_absolute_difference_in_changes_between_members_as_percent_of_their_mean_size": 5.4}, "ωB97M-V against r²SCAN+rVV10": {"on_each_member's_sign": {"agree": 10, "disagree": 0}, "on_each_pair's_order": {"agree": 44, "disagree": 0, "too_close_to_tell": 1}, "mean_difference": -0.05, "mean_absolute_difference_as_percent_of_the_mean_size": 3.4, "mean_absolute_difference_in_changes_between_members_as_percent_of_their_mean_size": 3.1}, "RPBE against r²SCAN+rVV10": {"on_each_member's_sign": {"agree": 10, "disagree": 0}, "on_each_pair's_order": {"agree": 42, "disagree": 1, "too_close_to_tell": 2}, "mean_difference": 0.279, "mean_absolute_difference_as_percent_of_the_mean_size": 22.0, "mean_absolute_difference_in_changes_between_members_as_percent_of_their_mean_size": 20.6}}}, {"quantity": "the energy for the atom to leave with its ligands, in eV", "methods_and_checks": ["A model of a step in thermal atomic layer etching. Materials and reagents are varied systematically, so this pair needn't be a known or workable etch. Each value is the energy of its equation's right side less the left, so a large positive one is a very unfavourable step. What isn't in square brackets is a gas. Each gas is the one written molecule, though some would condense or form dimers, as those of Al and Ga do strongly. Plane-wave PAW DFT, with no zero-point terms. Learned potentials proposed the structures, r²SCAN+rVV10 converged them, and any other method is a single point on those. RPBE has no dispersion term, so can put a state that dispersion binds, as it does a large adsorbed molecule, far too high. This sort missed our check against the temperatures at which chlorosilanes and TiCl₄ begin to etch fluoride powders, which tests only an order. Over 17 cases, the energy of an atom's whole removal from one flat face in r²SCAN+rVV10 put 28 of 38 like pairs (74%) in the measured order, where the mark was 75% and chance gives 50%. Those cases rest on seven slabs, and no other ligand or sort of surface was tested. With two or more ligands on the atom, one search alone can miss a far lower form. "], "members": [{"member": "CH₃", "note": "[Ba with 1 CH₃] → [vacancy] + BaF(CH₃).", "r²SCAN+rVV10": 5.72, "HSE06-D3(BJ)": 5.63, "rev-vdW-DF2": 5.21, "RPBE": 3.88, "ωB97M-V": 5.96}, {"member": "Cl", "note": "[Ba with 1 Cl] → [vacancy] + BaFCl.", "r²SCAN+rVV10": 5.99, "HSE06-D3(BJ)": 5.97, "rev-vdW-DF2": 5.52, "RPBE": 4.2, "ωB97M-V": 6.19}, {"member": "C₂H₅", "note": "[Ba with 1 C₂H₅] → [vacancy] + BaF(C₂H₅).", "r²SCAN+rVV10": 5.66, "HSE06-D3(BJ)": 5.6, "rev-vdW-DF2": 5.15, "RPBE": 3.72, "ωB97M-V": 5.92}, {"member": "H", "note": "[Ba with 1 H] → [vacancy] + BaHF.", "r²SCAN+rVV10": 5.87, "HSE06-D3(BJ)": 5.8, "rev-vdW-DF2": 5.41, "RPBE": 4.26, "ωB97M-V": 6.08}, {"member": "HCOO", "note": "[Ba with 1 HCOO] → [vacancy] + BaF(HCOO).", "r²SCAN+rVV10": 5.53, "HSE06-D3(BJ)": 5.42, "rev-vdW-DF2": 5.03, "RPBE": 3.65, "ωB97M-V": 5.71}, {"member": "I", "note": "[Ba with 1 I] → [vacancy] + BaFI.", "r²SCAN+rVV10": 5.92, "HSE06-D3(BJ)": 5.97, "rev-vdW-DF2": 5.44, "RPBE": 4.06, "ωB97M-V": 6.12}, {"member": "Me₂amd", "note": "[Ba with 1 Me₂amd] → [vacancy] + BaF(Me₂amd).", "r²SCAN+rVV10": 5.32, "HSE06-D3(BJ)": 5.3, "rev-vdW-DF2": 4.78, "RPBE": 3.03, "ωB97M-V": 5.51}, {"member": "NMe₂", "note": "[Ba with 1 NMe₂] → [vacancy] + BaF(NMe₂). With 1 NMe₂, a ligand is mainly bonded to a neighbouring Ba atom.", "r²SCAN+rVV10": 5.47, "HSE06-D3(BJ)": 5.42, "rev-vdW-DF2": 4.95, "RPBE": 3.4, "ωB97M-V": 5.7}, {"member": "OCH₃", "note": "[Ba with 1 OCH₃] → [vacancy] + BaF(OCH₃).", "r²SCAN+rVV10": 5.84, "HSE06-D3(BJ)": 5.78, "rev-vdW-DF2": 5.37, "RPBE": 4.04, "ωB97M-V": 6.04}, {"member": "acac", "note": "[Ba with 1 acac] → [vacancy] + BaF(acac).", "r²SCAN+rVV10": 5.47, "HSE06-D3(BJ)": 5.36, "rev-vdW-DF2": 4.91, "RPBE": 3.12, "ωB97M-V": 5.66}], "agreement": {"margin": 0.03, "all methods but RPBE": {"on_each_member's_sign": {"agree": 10, "disagree": 0}, "on_each_pair's_order": {"agree": 39, "disagree": 0, "too_close_to_tell": 6}}, "all methods": {"on_each_member's_sign": {"agree": 10, "disagree": 0}, "on_each_pair's_order": {"agree": 37, "disagree": 2, "too_close_to_tell": 6}}, "HSE06-D3(BJ) against r²SCAN+rVV10": {"on_each_member's_sign": {"agree": 10, "disagree": 0}, "on_each_pair's_order": {"agree": 40, "disagree": 0, "too_close_to_tell": 5}, "mean_difference": -0.054, "mean_absolute_difference_as_percent_of_the_mean_size": 1.1, "mean_absolute_difference_in_changes_between_members_as_percent_of_their_mean_size": 20.4}, "rev-vdW-DF2 against r²SCAN+rVV10": {"on_each_member's_sign": {"agree": 10, "disagree": 0}, "on_each_pair's_order": {"agree": 42, "disagree": 0, "too_close_to_tell": 3}, "mean_difference": -0.502, "mean_absolute_difference_as_percent_of_the_mean_size": 8.8, "mean_absolute_difference_in_changes_between_members_as_percent_of_their_mean_size": 14.3}, "ωB97M-V against r²SCAN+rVV10": {"on_each_member's_sign": {"agree": 10, "disagree": 0}, "on_each_pair's_order": {"agree": 42, "disagree": 0, "too_close_to_tell": 3}, "mean_difference": 0.21, "mean_absolute_difference_as_percent_of_the_mean_size": 3.7, "mean_absolute_difference_in_changes_between_members_as_percent_of_their_mean_size": 10.7}, "RPBE against r²SCAN+rVV10": {"on_each_member's_sign": {"agree": 10, "disagree": 0}, "on_each_pair's_order": {"agree": 40, "disagree": 2, "too_close_to_tell": 3}, "mean_difference": -1.94, "mean_absolute_difference_as_percent_of_the_mean_size": 34.2, "mean_absolute_difference_in_changes_between_members_as_percent_of_their_mean_size": 97.2}}}, {"quantity": "the energy of the whole removal from this site, in eV", "methods_and_checks": ["A model of a step in thermal atomic layer etching. Materials and reagents are varied systematically, so this pair needn't be a known or workable etch. Each value is the energy of its equation's right side less the left, so a large positive one is a very unfavourable step. What isn't in square brackets is a gas. Each gas is the one written molecule, though some would condense or form dimers, as those of Al and Ga do strongly. Plane-wave PAW DFT, with no zero-point terms. Learned potentials proposed the structures, r²SCAN+rVV10 converged them, and any other method is a single point on those. RPBE has no dispersion term, so can put a state that dispersion binds, as it does a large adsorbed molecule, far too high. This sort missed our check against the temperatures at which chlorosilanes and TiCl₄ begin to etch fluoride powders, which tests only an order. Over 17 cases, the energy of an atom's whole removal from one flat face in r²SCAN+rVV10 put 28 of 38 like pairs (74%) in the measured order, where the mark was 75% and chance gives 50%. Those cases rest on seven slabs, and no other ligand or sort of surface was tested. With two or more ligands on the atom, one search alone can miss a far lower form. "], "members": [{"member": "CH₃", "note": "[surface] + CH₄ → [vacancy] + BaF(CH₃) + HF.", "r²SCAN+rVV10": 8.9, "HSE06-D3(BJ)": 8.66, "rev-vdW-DF2": 8.34, "RPBE": 7.09, "ωB97M-V": 9.06}, {"member": "Cl", "note": "[surface] + HCl → [vacancy] + BaFCl + HF.", "r²SCAN+rVV10": 5.7, "HSE06-D3(BJ)": 5.52, "rev-vdW-DF2": 5.3, "RPBE": 4.08, "ωB97M-V": 5.87}, {"member": "C₂H₅", "note": "[surface] + C₂H₆ → [vacancy] + BaF(C₂H₅) + HF.", "r²SCAN+rVV10": 8.91, "HSE06-D3(BJ)": 8.71, "rev-vdW-DF2": 8.37, "RPBE": 7.2, "ωB97M-V": 9.11}, {"member": "H", "note": "[surface] + H₂ → [vacancy] + BaHF + HF.", "r²SCAN+rVV10": 8.38, "HSE06-D3(BJ)": 8.09, "rev-vdW-DF2": 7.86, "RPBE": 6.57, "ωB97M-V": 8.46}, {"member": "HCOO", "note": "[surface] + HCOOH → [vacancy] + BaF(HCOO) + HF.", "r²SCAN+rVV10": 5.72, "HSE06-D3(BJ)": 5.59, "rev-vdW-DF2": 5.29, "RPBE": 4.17, "ωB97M-V": 5.89}, {"member": "I", "note": "[surface] + HI → [vacancy] + BaFI + HF.", "r²SCAN+rVV10": 5.54, "HSE06-D3(BJ)": 5.33, "rev-vdW-DF2": 5.2, "RPBE": 3.95, "ωB97M-V": 5.7}, {"member": "Me₂amd", "note": "[surface] + H(Me₂amd) → [vacancy] + BaF(Me₂amd) + HF.", "r²SCAN+rVV10": 6.63, "HSE06-D3(BJ)": 6.44, "rev-vdW-DF2": 6.14, "RPBE": 5.05, "ωB97M-V": 6.8}, {"member": "NMe₂", "note": "[surface] + HNMe₂ → [vacancy] + BaF(NMe₂) + HF.", "r²SCAN+rVV10": 7.69, "HSE06-D3(BJ)": 7.5, "rev-vdW-DF2": 7.14, "RPBE": 6.0, "ωB97M-V": 7.92}, {"member": "OCH₃", "note": "[surface] + CH₃OH → [vacancy] + BaF(OCH₃) + HF.", "r²SCAN+rVV10": 6.75, "HSE06-D3(BJ)": 6.59, "rev-vdW-DF2": 6.23, "RPBE": 5.06, "ωB97M-V": 6.94}, {"member": "acac", "note": "[surface] + Hacac → [vacancy] + BaF(acac) + HF.", "r²SCAN+rVV10": 5.72, "HSE06-D3(BJ)": 5.56, "rev-vdW-DF2": 5.29, "RPBE": 4.16, "ωB97M-V": 5.82}], "agreement": {"margin": 0.03, "all methods but RPBE": {"on_each_member's_sign": {"agree": 10, "disagree": 0}, "on_each_pair's_order": {"agree": 41, "disagree": 1, "too_close_to_tell": 3}}, "all methods": {"on_each_member's_sign": {"agree": 10, "disagree": 0}, "on_each_pair's_order": {"agree": 40, "disagree": 1, "too_close_to_tell": 4}}, "HSE06-D3(BJ) against r²SCAN+rVV10": {"on_each_member's_sign": {"agree": 10, "disagree": 0}, "on_each_pair's_order": {"agree": 41, "disagree": 0, "too_close_to_tell": 4}, "mean_difference": -0.195, "mean_absolute_difference_as_percent_of_the_mean_size": 2.8, "mean_absolute_difference_in_changes_between_members_as_percent_of_their_mean_size": 3.2}, "rev-vdW-DF2 against r²SCAN+rVV10": {"on_each_member's_sign": {"agree": 10, "disagree": 0}, "on_each_pair's_order": {"agree": 41, "disagree": 0, "too_close_to_tell": 4}, "mean_difference": -0.478, "mean_absolute_difference_as_percent_of_the_mean_size": 6.8, "mean_absolute_difference_in_changes_between_members_as_percent_of_their_mean_size": 5.4}, "ωB97M-V against r²SCAN+rVV10": {"on_each_member's_sign": {"agree": 10, "disagree": 0}, "on_each_pair's_order": {"agree": 41, "disagree": 0, "too_close_to_tell": 4}, "mean_difference": 0.163, "mean_absolute_difference_as_percent_of_the_mean_size": 2.3, "mean_absolute_difference_in_changes_between_members_as_percent_of_their_mean_size": 3.1}, "RPBE against r²SCAN+rVV10": {"on_each_member's_sign": {"agree": 10, "disagree": 0}, "on_each_pair's_order": {"agree": 40, "disagree": 0, "too_close_to_tell": 5}, "mean_difference": -1.66, "mean_absolute_difference_as_percent_of_the_mean_size": 23.7, "mean_absolute_difference_in_changes_between_members_as_percent_of_their_mean_size": 7.1}}}, {"quantity": "the energy of the whole removal from the bulk crystal, in eV", "methods_and_checks": ["A model of a step in thermal atomic layer etching. Materials and reagents are varied systematically, so this pair needn't be a known or workable etch. Each value is the energy of its equation's right side less the left, so a large positive one is a very unfavourable step. What isn't in square brackets is a gas. Each gas is the one written molecule, though some would condense or form dimers, as those of Al and Ga do strongly. Plane-wave PAW DFT, with no zero-point terms. Learned potentials proposed the structures, r²SCAN+rVV10 converged them, and any other method is a single point on those. RPBE has no dispersion term, so can put a state that dispersion binds, as it does a large adsorbed molecule, far too high. This sort missed our check against the temperatures at which chlorosilanes and TiCl₄ begin to etch fluoride powders, which tests only an order. Over 17 cases, the energy of an atom's whole removal from one flat face in r²SCAN+rVV10 put 28 of 38 like pairs (74%) in the measured order, where the mark was 75% and chance gives 50%. Those cases rest on seven slabs, and no other ligand or sort of surface was tested. With two or more ligands on the atom, one search alone can miss a far lower form. "], "members": [{"member": "CH₃", "note": "[Ba's share of the crystal] + CH₄ → BaF(CH₃) + HF.", "r²SCAN+rVV10": 6.96, "HSE06-D3(BJ)": 6.81, "rev-vdW-DF2": 6.53, "RPBE": 5.58, "ωB97M-V": 7.01}, {"member": "Cl", "note": "[Ba's share of the crystal] + HCl → BaFCl + HF.", "r²SCAN+rVV10": 3.76, "HSE06-D3(BJ)": 3.67, "rev-vdW-DF2": 3.49, "RPBE": 2.57, "ωB97M-V": 3.82}, {"member": "C₂H₅", "note": "[Ba's share of the crystal] + C₂H₆ → BaF(C₂H₅) + HF.", "r²SCAN+rVV10": 6.97, "HSE06-D3(BJ)": 6.86, "rev-vdW-DF2": 6.56, "RPBE": 5.69, "ωB97M-V": 7.07}, {"member": "H", "note": "[Ba's share of the crystal] + H₂ → BaHF + HF.", "r²SCAN+rVV10": 6.44, "HSE06-D3(BJ)": 6.24, "rev-vdW-DF2": 6.04, "RPBE": 5.06, "ωB97M-V": 6.42}, {"member": "HCOO", "note": "[Ba's share of the crystal] + HCOOH → BaF(HCOO) + HF.", "r²SCAN+rVV10": 3.78, "HSE06-D3(BJ)": 3.74, "rev-vdW-DF2": 3.48, "RPBE": 2.65, "ωB97M-V": 3.84}, {"member": "I", "note": "[Ba's share of the crystal] + HI → BaFI + HF.", "r²SCAN+rVV10": 3.6, "HSE06-D3(BJ)": 3.48, "rev-vdW-DF2": 3.39, "RPBE": 2.44, "ωB97M-V": 3.65}, {"member": "Me₂amd", "note": "[Ba's share of the crystal] + H(Me₂amd) → BaF(Me₂amd) + HF.", "r²SCAN+rVV10": 4.68, "HSE06-D3(BJ)": 4.6, "rev-vdW-DF2": 4.33, "RPBE": 3.54, "ωB97M-V": 4.76}, {"member": "NMe₂", "note": "[Ba's share of the crystal] + HNMe₂ → BaF(NMe₂) + HF.", "r²SCAN+rVV10": 5.74, "HSE06-D3(BJ)": 5.66, "rev-vdW-DF2": 5.33, "RPBE": 4.48, "ωB97M-V": 5.87}, {"member": "OCH₃", "note": "[Ba's share of the crystal] + CH₃OH → BaF(OCH₃) + HF.", "r²SCAN+rVV10": 4.8, "HSE06-D3(BJ)": 4.74, "rev-vdW-DF2": 4.41, "RPBE": 3.55, "ωB97M-V": 4.89}, {"member": "acac", "note": "[Ba's share of the crystal] + Hacac → BaF(acac) + HF.", "r²SCAN+rVV10": 3.78, "HSE06-D3(BJ)": 3.71, "rev-vdW-DF2": 3.48, "RPBE": 2.65, "ωB97M-V": 3.77}], "agreement": {"margin": 0.03, "all methods but RPBE": {"on_each_member's_sign": {"agree": 10, "disagree": 0}, "on_each_pair's_order": {"agree": 41, "disagree": 1, "too_close_to_tell": 3}}, "all methods": {"on_each_member's_sign": {"agree": 10, "disagree": 0}, "on_each_pair's_order": {"agree": 40, "disagree": 1, "too_close_to_tell": 4}}, "HSE06-D3(BJ) against r²SCAN+rVV10": {"on_each_member's_sign": {"agree": 10, "disagree": 0}, "on_each_pair's_order": {"agree": 41, "disagree": 0, "too_close_to_tell": 4}, "mean_difference": -0.1, "mean_absolute_difference_as_percent_of_the_mean_size": 2.0, "mean_absolute_difference_in_changes_between_members_as_percent_of_their_mean_size": 3.4}, "rev-vdW-DF2 against r²SCAN+rVV10": {"on_each_member's_sign": {"agree": 10, "disagree": 0}, "on_each_pair's_order": {"agree": 41, "disagree": 0, "too_close_to_tell": 4}, "mean_difference": -0.347, "mean_absolute_difference_as_percent_of_the_mean_size": 6.9, "mean_absolute_difference_in_changes_between_members_as_percent_of_their_mean_size": 5.3}, "ωB97M-V against r²SCAN+rVV10": {"on_each_member's_sign": {"agree": 10, "disagree": 0}, "on_each_pair's_order": {"agree": 41, "disagree": 0, "too_close_to_tell": 4}, "mean_difference": 0.059, "mean_absolute_difference_as_percent_of_the_mean_size": 1.3, "mean_absolute_difference_in_changes_between_members_as_percent_of_their_mean_size": 3.3}, "RPBE against r²SCAN+rVV10": {"on_each_member's_sign": {"agree": 10, "disagree": 0}, "on_each_pair's_order": {"agree": 40, "disagree": 0, "too_close_to_tell": 5}, "mean_difference": -1.23, "mean_absolute_difference_as_percent_of_the_mean_size": 24.4, "mean_absolute_difference_in_changes_between_members_as_percent_of_their_mean_size": 7.0}}}]}